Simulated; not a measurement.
{"formula": "Ba2(CN2)BrCl", "space_group": "Cm", "property": "band gap under pressure", "method": {"name": "r²SCAN+rVV10, from cells of slightly less and more volume with the shape and atoms relaxed, at 0 K", "program": "dft", "known_error": "In our tests of r²SCAN on nine mostly stiff crystals without moments, the gap's dE/d ln V was on average 1.0 eV from the measured one and its dE/dP 7 meV per GPa, though a soft crystal's error per GPa can be many times that."}, "notes": ["The remaining notes are on the crystal's structure and ground state.", "The gap in r²SCAN+rVV10 is typically 20 to 30% too narrow, by our tests."], "caution": "Some of these results are doubtful; see the notes after them.", "values": {"gap_slope_with_pressure_meV_per_GPa": 90.7, "gap_slope_with_log_volume_eV": -3.4, "least_direct_gap_slope_with_log_volume_eV": null, "hydrostatic_bulk_modulus_GPa": 37.5}, "structure": {"cell": {"a": 10.203, "b": 4.607, "c": 7.613, "beta": 96.79}, "sites": [["Ba", "2a", 0, 0, 0], ["Ba", "2a", 0.3536, 0, 0.5566], ["C", "2a", 0.6765, 0, 0.7773], ["N", "2a", 0.5654, 0, 0.8257], ["N", "2a", 0.7877, 0, 0.7294], ["Br", "2a", 0.3091, 0, 0.1257], ["Cl", "2a", 0.042, 0, 0.4321]], "relaxed_in": "r²SCAN+rVV10", "starting_structure": "a calculated one from the Open Quantum Materials Database"}, "ground_state": {"method": "r²SCAN+rVV10", "program": "dft", "energy_above_hull_meV_per_atom": 11, "band_gap_eV": 4.31, "magnetic_order": "none"}, "notes_on_the_results": {"notes": ["With 2% less and more volume (steps of 0.02 in ln V), and the shape and atoms relaxed, the pressure changes by +0.78 and −0.72 GPa, which is a bulk modulus of 37.5 GPa. Each 1% of volume changes a by 0.07%, b by 0.31% and c by 0.61%, and the angles too.", "The r²SCAN+rVV10 gap changes by +68 meV when squeezed and by −68 meV when stretched, so dE/d ln V is −3.40 eV and dE/dP is 90.7 meV per GPa.", "The least direct gap changes by −2 meV when squeezed and by −21 meV when stretched. Those make no single slope. The squeezed side alone gives a dE/d ln V of 0.11 eV and the stretched side −1.06, and neither counts as a result."]}, "run_times": {"this_property": ["r²SCAN+rVV10 relaxation in a fixed cell, 7 runs (7 atoms, 240 k-points): from 5 s (2 steps) to 15 s (5 steps) on 16 vCPUs, summing to 67 s.", "r²SCAN+rVV10 single point with band energies, 3 runs (7 atoms, 60 k-points, bands at 58 k-points): 7 to 10 s each on 4 vCPUs (AMD EPYC), summing to 25 s.", "Together these used 20 vCPU-minutes."]}}